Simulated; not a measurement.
{"reaction": "WCp2H2 + HF → WCp2HF + H2", "what": "Exchange of H in bis(cyclopentadienyl)dihydridotungsten with HF, in the gas", "ligands": {"Cp": "cyclopentadienyl"}, "about": "Each species is calculated as one uncharged molecule in vacuum, in its lowest form found, whatever its form in a real solid, liquid or vapour. Molecules are chosen to fill series, and some have never been made.", "series": ["Exchange of H in WCp2H2 with a co-reactant, in the gas"], "method": {"program": "The DFT code, in Gaussian basis sets, with all electrons and scalar relativity (X2C).", "structures": "Shapes, conformers and spins were searched with the learned potential OrbMol-v2. The lowest few of each spin were then relaxed in PBE0-D3(BJ), which also gave the harmonic vibrations. That used x2c-TZVPPall on C and H, and the energies' basis on other atoms.", "energies": "Single points on those structures, each with a search for lower electronic states, in x2c-TZVPPall (quadruple zeta from K on) with added diffuse functions, and with no counterpoise correction. Open shells are unrestricted, and so is a singlet where that lowers it. Each species has the spin that is lowest in ωB97M-V, which is the main method. ωB97M(2) is a double hybrid. Its second-order term can fail badly for a partly filled d shell, above all in the first row.", "CCSD(T)": "On restricted Hartree–Fock orbitals, in x2c-TZVPPall, plus MP2's change on going to x2c-QZVPPall with added diffuse functions. Hf to Hg instead have cc-pwCVTZ-PP and cc-pwCVQZ-PP, with core potentials. The valence is correlated, with any shells just under it, and the rest is frozen. It isn't extrapolated to a complete basis.", "thermal_terms": "An ideal gas at 1 bar, of rigid rotors with PBE0-D3(BJ)'s unscaled harmonic vibrations. The entropy of modes under about 100 cm⁻¹ is damped by Grimme's formula. Only one conformer counts, so entropies and free energies of floppy molecules are rough. All the methods share these terms, and the spin–orbit shift.", "charges_and_bond_orders": "Intrinsic charges and spin populations come from the DFT code's own form of intrinsic atomic orbitals, and bond orders are Wiberg–Mayer indices in similar orbitals.", "spin_orbit_coupling": "Its shift is that of self-consistent two-component PBE0, in a triple-zeta basis with spin–orbit core potentials on heavy atoms. A light degenerate radical has its first-order lowering instead, and a free F, Cl or Br atom has its hydride's shift plus that lowering (an atom's from the DFT code's built-in PBE atom)."}, "check_against_measurements": "On 30 measured exchange enthalpies (nearly all the mean, per ligand, of replacing all of a centre's halides, methyls or hydrides with HF or water), ωB97M-V is off by a mean of 5 kJ/mol (11%), and passes the marks that were set beforehand. Its changes between like molecules are 19% off, and 58 of the 58 clear ones have the right sign. The other methods' mean errors are PBE0-D3(BJ) 15% on 32, r²SCAN-D4 10% on 32, ωB97M(2) 9.7%, CCSD(T) 7.6%. Cases that the two ωB97M functionals were probably fitted to don't count for those.", "check_of_the_search": "Of 139 random reactions that were searched again, with 2.5 times the effort and other random starts, 0 of 263 species and 2 of 32 saddles came out over 4 kJ/mol lower. The largest fall in a barrier was 41 kJ/mol (13%). The reaction enthalpies moved by a mean of 0.1 kJ/mol (0.04%). That leaves out 1 whose repeat hadn't ended.", "products_less_reactants": {"enthalpy_at_298_K_kJ_per_mol": {"ωB97M-V": -12.7, "PBE0-D3(BJ)": -4.3, "r²SCAN-D4": -28.7, "ωB97M(2)": -7.1, "CCSD(T)": -9.2}, "agreement": "The 5 values agree on its sign. They span 24 kJ/mol, or 192% of ωB97M-V's.", "its_parts_kJ_per_mol": {"ωB97M-V electronic energy": -2.5, "spin–orbit shift": -0.1, "PBE0-D3(BJ) zero-point energy": -12.7, "heating to 298 K": 2.7}, "PBE0-D3(BJ)_entropy_at_298_K_J_per_mol_K": -19, "ωB97M-V_Gibbs_energy_at_1_bar_kJ_per_mol": {"298 K": -7, "500 K": -4, "700 K": -1}, "D3(BJ)_dispersion's_part_of_PBE0's_value_kJ_per_mol": -1.5}, "barrier": {"path": "One step, in the reactant's spin, in which one molecule of the co-reactant binds to the centre, and passes a hydrogen to the leaving ligand's donor atom. No other mechanism was searched, and one may be faster. Any complex of the two reactants isn't calculated here. Where a Lewis acid meets a base such as NH3 or H2O, the barrier from their complex can be higher by 100 kJ/mol or more.", "search": "It's the lowest found in 32 tries with the learned potential OrbMol-v2, refined in PBE0-D3(BJ). It was followed downhill to both sides in PBE0-D3(BJ) too.", "check_against_measurements": "This kind of step is unchecked, as the check had no such case. A check on 9 measured activation energies (of β-hydride elimination from alkyls of B, Al and Ga, and of the decay of SiH4, Si2H6 and GeH4) missed its marks, as only 5 gave a saddle in PBE0. With ωB97M-V added for such saddles, 9 of the same cases give one, and ωB97M-V is off by a mean of 10 kJ/mol (6.3%), and most on Si2H6, whose saddle lies under its products. Its changes between like molecules are 83% off, and too few are clear for a verdict.", "from_the_separate_reactants_to_the_saddle_without_tunnelling": {"enthalpy_at_298_K_kJ_per_mol": {"ωB97M-V": 168.5, "PBE0-D3(BJ)": 169.3, "r²SCAN-D4": 149.6, "ωB97M(2)": 172.0, "CCSD(T)": 176.0}, "agreement": "The 5 values agree on its sign. They span 26 kJ/mol, or 16% of ωB97M-V's.", "its_parts_kJ_per_mol": {"ωB97M-V electronic energy": 177.8, "spin–orbit shift": -0.9, "PBE0-D3(BJ) zero-point energy": -5.8, "heating to 298 K": -2.6}, "PBE0-D3(BJ)_entropy_at_298_K_J_per_mol_K": -127, "ωB97M-V_Gibbs_energy_at_1_bar_kJ_per_mol": {"298 K": 206, "500 K": 233, "700 K": 259}, "D3(BJ)_dispersion's_part_of_PBE0's_value_kJ_per_mol": -8.8}, "saddle_in_PBE0-D3(BJ)": {"imaginary_wavenumber_cm⁻¹": 837, "breaking": [{"bond": "F–H", "length_Å": 1.483, "order": 0.13}, {"bond": "W–H", "length_Å": 2.232, "order": 0.13}], "forming": [{"bond": "H–H", "length_Å": 0.827, "order": 0.71}, {"bond": "W–F", "length_Å": 2.502, "order": 0.16}], "moving_hydrogen's_intrinsic_charge_e": 0.13, "centre's_intrinsic_charge_e": 1.01, "atoms_Å": "W 0.000 0.000 0.000; C -0.775 2.223 -0.028; C -1.857 1.359 0.211; C -1.567 0.645 1.420; C -0.282 1.065 1.905; C 0.193 2.064 0.984; H -0.648 2.800 -0.931; H -2.713 1.234 -0.429; H -2.240 -0.024 1.926; H 0.177 0.802 2.843; H 1.126 2.595 1.057; C 0.358 -1.901 -1.345; C -0.949 -1.939 -0.833; C -0.843 -1.955 0.596; C 0.546 -1.905 0.956; C 1.283 -1.879 -0.281; H 0.598 -1.756 -2.386; H -1.852 -1.909 -1.419; H -1.664 -2.079 1.282; H 0.968 -2.012 1.940; H 2.355 -1.850 -0.374; H 1.436 0.885 -1.462; H 1.584 0.305 0.423; F -0.630 0.564 -2.355; H 0.768 0.845 -1.948"}}, "rates": {"method": "Transition-state theory for this one path, with no tunnelling or recrossing, for a free precursor molecule in 100 Pa of the co-reactant. It's capped where the step or its reverse would outrun the collisions of hard spheres 5 Å across. Where the two bind by over about 90 kJ/mol, most of the precursor can be held as their complex, and reacts more slowly than this. It's the forward rate alone, in the high-pressure limit, so a small molecule at a reactor's pressure can be far slower, and a surface far faster. The rates aren't checked against measurements, and an error of 10 kJ/mol changes one 8-fold at 300 °C. The methods share their entropies, whose error can be tenfold too, and isn't in the spread.", "200 °C": {"log10_of_the_rate_per_s": {"ωB97M-V": -15.3, "PBE0-D3(BJ)": -15.4, "r²SCAN-D4": -13.2, "ωB97M(2)": -15.7, "CCSD(T)": -16.2}, "spread_across_methods_in_powers_of_ten": 2.9, "in_ωB97M-V": {"set_by": "the saddle", "ΔH_kJ_per_mol": 169, "log10_of_the_prefactor_of_exp(−ΔH/RT)_per_s": 3.3}}, "300 °C": {"log10_of_the_rate_per_s": {"ωB97M-V": -12.0, "PBE0-D3(BJ)": -12.1, "r²SCAN-D4": -10.3, "ωB97M(2)": -12.4, "CCSD(T)": -12.7}, "spread_across_methods_in_powers_of_ten": 2.4, "in_ωB97M-V": {"set_by": "the saddle", "ΔH_kJ_per_mol": 169, "log10_of_the_prefactor_of_exp(−ΔH/RT)_per_s": 3.4}}, "400 °C": {"log10_of_the_rate_per_s": {"ωB97M-V": -9.7, "PBE0-D3(BJ)": -9.8, "r²SCAN-D4": -8.2, "ωB97M(2)": -10.0, "CCSD(T)": -10.3}, "spread_across_methods_in_powers_of_ten": 2.0, "in_ωB97M-V": {"set_by": "the saddle", "ΔH_kJ_per_mol": 170, "log10_of_the_prefactor_of_exp(−ΔH/RT)_per_s": 3.5}}}, "species": [{"species": "WCp2H2", "name": "bis(cyclopentadienyl)dihydridotungsten", "formula": "C10H12W", "spin": "singlet", "spins_tried": ["singlet", "triplet"], "starts_relaxed": {"by the learned potential": 38, "by DFT, until clearly higher": 2}, "in_PBE0-D3(BJ)": {"bonds_to_the_centre": [{"ligand": "Cp", "count": 2, "binds": "by 5 of its 5 possible donor atoms", "distances_Å": {"W–C": [2.216, 2.259, 2.26, 2.33, 2.33]}, "sum_of_those_bonds'_orders": 1.82, "ligand's_intrinsic_charge_e": -0.22}, {"ligand": "H", "count": 2, "distances_Å": {"W–H": 1.693}, "bond_order": 0.76, "relaxed_force_constant_N_per_m": 229, "ligand's_intrinsic_charge_e": -0.13}], "angles_degrees": {"Cp–W–Cp": [152], "Cp–W–H": [101], "H–W–H": [78]}, "centre's_charge_e": {"intrinsic": 0.7, "Bader": 1.53}, "dipole_moment_D": 1.36, "highest_filled_level_eV": -4.78, "orbital_gap_eV": 4.49, "zero_point_energy_kJ_per_mol": 487.9, "entropy_at_298_K_J_per_mol_K": 390, "strongest_harmonic_infrared_bands_[cm⁻¹,km/mol]": [[779, 34], [828, 71], [1015, 25], [1989, 41], [2004, 69]], "atoms_Å": "W 0.000 0.000 0.000; C -0.547 2.259 -0.166; C -1.721 1.460 -0.118; C -1.719 0.795 1.151; C -0.530 1.168 1.860; C 0.173 2.083 1.030; H -0.239 2.870 -0.998; H -2.497 1.430 -0.864; H -2.502 0.159 1.529; H -0.255 0.880 2.860; H 1.122 2.536 1.263; C 0.582 -1.743 -1.433; C -0.809 -1.774 -1.143; C -0.933 -1.992 0.268; C 0.380 -2.064 0.837; C 1.301 -1.918 -0.235; H 1.015 -1.574 -2.404; H -1.607 -1.724 -1.863; H -1.858 -2.127 0.804; H 0.632 -2.269 1.864; H 2.374 -1.905 -0.142; H 0.541 0.621 -1.479; H 1.623 0.355 0.325"}}, {"species": "HF", "name": "hydrogen fluoride", "formula": "HF", "smiles": "F", "spin": "singlet"}, {"species": "WCp2HF", "name": "bis(cyclopentadienyl)fluorohydridotungsten", "formula": "C10H11FW", "spin": "singlet", "spins_tried": ["singlet", "triplet"], "starts_relaxed": {"by the learned potential": 38, "by DFT, until clearly higher": 2}, "in_PBE0-D3(BJ)": {"bonds_to_the_centre": [{"ligand": "Cp", "count": 2, "binds": "by 5 of its 5 possible donor atoms", "distances_Å": {"W–C": [2.21, 2.231, 2.291, 2.326, 2.366]}, "sum_of_those_bonds'_orders": 1.88, "ligand's_intrinsic_charge_e": -0.19}, {"ligand": "H", "count": 1, "distances_Å": {"W–H": 1.683}, "bond_order": 0.77, "relaxed_force_constant_N_per_m": 233, "ligand's_intrinsic_charge_e": -0.11}, {"ligand": "F", "count": 1, "distances_Å": {"W–F": 1.993}, "bond_order": 0.54, "relaxed_force_constant_N_per_m": 266, "ligand's_intrinsic_charge_e": -0.6}], "angles_degrees": {"Cp–W–Cp": [145], "Cp–W–F": [105], "Cp–W–H": [100], "F–W–H": [80]}, "centre's_charge_e": {"intrinsic": 1.08, "Bader": 1.84}, "dipole_moment_D": 3.18, "highest_filled_level_eV": -4.73, "orbital_gap_eV": 4.3, "zero_point_energy_kJ_per_mol": 473.6, "entropy_at_298_K_J_per_mol_K": 415, "strongest_harmonic_infrared_bands_[cm⁻¹,km/mol]": [[524, 65], [773, 27], [808, 52], [916, 30], [2014, 46]], "atoms_Å": "W 0.000 0.000 0.000; C -0.335 1.244 1.895; C 0.176 2.159 0.950; C -0.677 2.220 -0.162; C -1.783 1.339 0.067; C -1.576 0.750 1.356; H 0.088 1.021 2.859; H 1.151 2.616 1.001; H -0.515 2.810 -1.048; H -2.652 1.240 -0.561; H -2.272 0.116 1.877; C 0.168 -1.813 -1.448; C -1.151 -1.686 -0.901; C -1.028 -1.890 0.511; C 0.361 -2.106 0.826; C 1.060 -2.077 -0.399; H 0.432 -1.702 -2.486; H -2.061 -1.580 -1.466; H -1.843 -1.961 1.209; H 0.781 -2.321 1.795; H 2.134 -2.090 -0.495; H 0.129 0.534 -1.591; F 1.947 0.424 -0.050"}}, {"species": "H2", "name": "hydrogen", "formula": "H2", "smiles": "[H][H]", "spin": "singlet"}], "run_times": ["search over shapes, conformers and spins, with the learned potential OrbMol-v2, 4 runs (2 to 23 atoms): 10 to 224 s each on 4 vCPUs (AMD EPYC, Intel Xeon).", "PBE0-D3(BJ) relaxations and vibrations, in the DFT code, 2 runs (23 atoms): 264 to 338 s each on 16 vCPUs (AMD EPYC).", "single points in four functionals, with PBE0's charges and bond orders, in the DFT code, 3 runs (23 to 25 atoms): 144 to 532 s each on 16 vCPUs (AMD EPYC).", "PBE0-D3(BJ) relaxations and vibrations, in the DFT code, 2 runs (2 atoms): 3 to 4 s each on 4 vCPUs (AMD EPYC).", "single points in four functionals, with PBE0's charges and bond orders, in the DFT code, 2 runs (2 atoms): 9 to 10 s each on 4 vCPUs (AMD EPYC).", "PBE0 single points without and with spin–orbit coupling, in the DFT code, 3 runs (23 to 25 atoms): 25 to 66 s each on 8 vCPUs (AMD EPYC).", "CCSD(T) in a triple-zeta basis, and MP2 in a quadruple-zeta one, in the DFT code, 3 runs (23 to 25 atoms): 39 to 52 s each on one H200.", "PBE0 single points without and with spin–orbit coupling, in the DFT code, 2 runs (2 atoms): 3 s each on 4 vCPUs (AMD EPYC).", "CCSD(T) in a triple-zeta basis, and MP2 in a quadruple-zeta one, in the DFT code, 2 runs (2 atoms): 3 s each on 4 vCPUs (AMD EPYC).", "search for the saddle point, with the learned potential OrbMol-v2 (25 atoms): 1,274 s on 4 vCPUs (AMD EPYC).", "PBE0-D3(BJ) saddle search and vibrations, in the DFT code (25 atoms): 863 s on 16 vCPUs (AMD EPYC)."]}